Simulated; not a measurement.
{"formula": "Pb(HF2)2", "space_group": "Fddd", "property": "spin–orbit splittings at the band edges", "method": {"name": "r²SCAN with spin–orbit coupling", "program": "dft", "known_error": "In our tests on 11 semiconductors with no atom heavier than tellurium, r²SCAN's split-off energies were typically 5% under the measured ones (in Carrier and Wei, arXiv:cond-mat/0403409), while its gaps are usually too narrow, and its spin splittings have had only one test against measurement (Sakano et al., arXiv:1205.3005)."}, "notes": ["The bands, and so the gap, were made self-consistent with spin–orbit coupling, with no atom moved.", "The crystal has an inversion, which with time reversal keeps every level twofold, so no band's spins are split.", "Coordinates of k are in the reciprocal axes of the conventional cell.", "The remaining notes are on the crystal's structure and ground state.", "Without spin–orbit coupling, the gap in r²SCAN of a halide of Tl or Pb is typically about 10% too narrow.", "With spin–orbit coupling a gap in r²SCAN is usually too narrow, so it needn't be nearer the real one than the gap without."], "structure": {"origin_choice": 2, "cell": {"a": 5.745, "b": 10.953, "c": 11.526}, "sites": [["Pb", "8a", 0.125, 0.125, 0.125], ["H", "16g", 0.125, 0.125, 0.5017], ["F", "32h", 0.0269, 0.3084, 0.9965]], "relaxed_in": "r²SCAN", "starting_structure": "a calculated one, made by putting other elements into a structure from the Materials Project or the Crystallography Open Database and relaxing it with the learned potential PET-OMat"}, "values": {"r²SCAN_gap_without_the_coupling_eV": 5.81, "r²SCAN_gap_with_the_coupling_eV": 5.19, "valence_top_at": "Γ", "conduction_bottom_at": "near k = (0.5, 0, 0.5)", "valence_spin_splitting_meV": 0, "valence_spin_splitting_coefficient_α_eV_Å": 0, "conduction_spin_splitting_meV": 0, "conduction_spin_splitting_coefficient_α_eV_Å": 0}, "ground_state": {"method": "r²SCAN", "program": "dft", "energy_above_hull_meV_per_atom": 0, "magnetic_order": "none"}, "notes_on_the_results": {"notes": ["Without the coupling, neither edge is a threefold level that lies clear of the other bands, so no split-off energy is given."]}, "run_times": {"this_property": ["r²SCAN+SOC single point with band energies (14 atoms, 4×4×4 k-mesh, with a search for the band edges over many further k-points): 5 s on 16 vCPUs (AMD EPYC)."]}}